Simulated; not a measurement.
{"material": "amorphous Nb₀.₇La₀.₃O₂.₂ on AlGaAs₂", "family": "amorphous insulators on silicon, germanium and other cubic channels", "design": {"channel": "AlGaAs2", "host": "Nb", "guest": "La", "share": 0.3, "nitrogen": 0}, "what": "one cell of amorphous Nb₀.₇La₀.₃O₂.₂", "formula": "La9Nb21O66", "method": "Quenched from the melt with the learned potential PET-MAD, which also gave the vibrations, and relaxed with its cell in r²SCAN (our DFT code). The gap with vibrations is from one snapshot, so its difference from the gap at rest is noisy. A gap is at Γ. It passes over one filled level for every 20 anions, and up to as many empty ones that are spread over fewer than ten atoms. Our DFT code is version 0.2.0, and VASP is version 6.6.1, in our patched build r10. PET-MAD gives forces in two ways, as the gradient of its energy and by a quicker direct prediction, which needn't agree with it. This cell was quenched with the gradient, and the glasses in the method's own check against measurements with the direct forces. The optical permittivity is from r²SCAN in VASP.", "check_against_measurements": {"summary": "This method failed its check, against internal photoemission from one group on 12 channels and photoemission from seven groups on silicon. Between channels, a change in the insulator's conduction edge over the channel's valence edge was 0.68 eV off (root mean square), where 0.5 was allowed and predicting no change gives 0.70. A change of insulator was 0.69 eV off for electrons, against 0.64, and 0.87 for holes, against 0.92. Without silica, both were about twice as far off as predicting no change. Against internal photoemission, the conduction edges of insulators other than silica lay 0.5 eV too low on silicon, on average, and 0.5 eV too high on germanium. Barriers for holes were 0.7 eV too high on average, and Al₂O₃'s and HfO₂'s on silicon 0.9 to 2.3 eV too high. Nine of the alloy channels weren't compared, SiGe among them. The channel's gap, which the barrier for electrons subtracts, is unchecked, as are the density, the permittivity and the bonds.", "properties": {}}, "caveats": ["By our own rule, a cell is partly crystallised if its cations' strongest Bragg peak is over half a perfect crystal's. Glassy ones have 0.15 to 0.4 of it, and some lie between.", "The hybrid's gaps of these glasses can miss those of real films by about 2 eV either way. Silica's is 9.9 eV against a measured 8.9 (Afanas'ev and Stesmans, 2000)."], "quench_ps": 13.8, "partly_crystallised": false, "density_g_cm3": 4.501, "optical_permittivity_zz": 4.0, "gap_ev": {"r2scan": 3.807, "hse06": 4.849, "dielectric_dependent_pbe0": 5.616, "dielectric_dependent_pbe0_with_vibrations": 5.434}, "cations": {"La": {"anions_around": 6.667, "median_bond_angstrom": 2.479}, "Nb": {"anions_around": 5.429, "median_bond_angstrom": 1.947}}, "largest_force_left_ev_angstrom": 0.061, "structure_from_learned_potential": {"lattice_angstrom": [[11.661, 0.0, 0.0], [0.0, 11.661, 0.0], [0.0, 0.0, 11.661]], "sites_fractional": [["Nb", 0.1586, 0.4361, 0.2304], ["La", 0.4081, 0.3027, 0.3466], ["O", 0.8809, 0.6095, 0.1596], ["La", 0.7419, 0.036, 0.0037], ["O", 0.3128, 0.4094, 0.1776], ["O", 0.7505, 0.0137, 0.7981], ["O", 0.7321, 0.058, 0.3411], ["Nb", 0.4434, 0.6363, 0.4564], ["O", 0.8076, 0.5464, 0.492], ["O", 0.4549, 0.2119, 0.6686], ["O", 0.5987, 0.2608, 0.4129], ["O", 0.5871, 0.7055, 0.4043], ["Nb", 0.7023, 0.7478, 0.0477], ["O", 0.2239, 0.1767, 0.268], ["O", 0.2053, 0.384, 0.3787], ["O", 0.7692, 0.3356, 0.2228], ["O", 0.8959, 0.0879, 0.0804], ["O", 0.4923, 0.0701, 0.4755], ["O", 0.9157, 0.1716, 0.7526], ["O", 0.6839, 0.0026, 0.5886], ["La", 0.9457, 0.4652, 0.6308], ["O", 0.2235, 0.7028, 0.2009], ["Nb", 0.3767, 0.0879, 0.578], ["O", 0.504, 0.6926, 0.7903], ["Nb", 0.1881, 0.7786, 0.3406], ["O", 0.1387, 0.5381, 0.0795], ["Nb", 0.6623, 0.1273, 0.4608], ["O", 0.4765, 0.1394, 0.8902], ["O", 0.2088, 0.6273, 0.8123], ["O", 0.0599, 0.2882, 0.9177], ["La", 0.2578, 0.9694, 0.8514], ["Nb", 0.1731, 0.0512, 0.3394], ["Nb", 0.7431, 0.4821, 0.8893], ["Nb", 0.1106, 0.9509, 0.587], ["O", 0.591, 0.4629, 0.0061], ["O", 0.5687, 0.5711, 0.5689], ["O", 0.2881, 0.068, 0.0294], ["Nb", 0.1685, 0.637, 0.6356], ["O", 0.1683, 0.8347, 0.6727], ["O", 0.7086, 0.7548, 0.6387], ["O", 0.2574, 0.2147, 0.8117], ["Nb", 0.7215, 0.6865, 0.4982], ["Nb", 0.8239, 0.0658, 0.6639], ["Nb", 0.6659, 0.3313, 0.1081], ["O", 0.991, 0.365, 0.4557], ["O", 0.5754, 0.7095, 0.1292], ["O", 0.0317, 0.7837, 0.2525], ["Nb", 0.1291, 0.2862, 0.5011], ["O", 0.016, 0.6497, 0.6578], ["O", 0.7869, 0.1874, 0.5561], ["O", 0.1725, 0.6904, 0.474], ["O", 0.8148, 0.7788, 0.4151], ["O", 0.875, 0.4683, 0.8109], ["Nb", 0.4343, 0.447, 0.0666], ["Nb", 0.2156, 0.657, 0.9661], ["O", 0.7903, 0.8562, 0.1254], ["O", 0.3617, 0.7513, 0.3709], ["O", 0.0837, 0.8991, 0.4272], ["O", 0.3636, 0.6267, 0.6063], ["O", 0.6367, 0.485, 0.7706], ["O", 0.3993, 0.3186, 0.9846], ["La", 0.4019, 0.8074, 0.1553], ["O", 0.4035, 0.9799, 0.6975], ["Nb", 0.072, 0.1931, 0.7998], ["Nb", 0.0291, 0.6586, 0.1495], ["O", 0.6195, 0.185, 0.0735], ["O", 0.2588, 0.9991, 0.4956], ["O", 0.2574, 0.9207, 0.2751], ["O", 0.3628, 0.5856, 0.0225], ["O", 0.0814, 0.1368, 0.4635], ["O", 0.1639, 0.067, 0.6846], ["O", 0.1563, 0.488, 0.5988], ["O", 0.2902, 0.7993, 0.9741], ["O", 0.6554, 0.8454, 0.9348], ["O", 0.0863, 0.2923, 0.6558], ["Nb", 0.4941, 0.5608, 0.713], ["La", 0.8785, 0.462, 0.3184], ["La", 0.5973, 0.8819, 0.738], ["O", 0.9455, 0.9701, 0.6148], ["O", 0.0462, 0.0348, 0.2474], ["O", 0.5047, 0.967, 0.0804], ["O", 0.0674, 0.7248, 0.0028], ["O", 0.4347, 0.1688, 0.2035], ["O", 0.4118, 0.4306, 0.7767], ["O", 0.7701, 0.3481, 0.9798], ["Nb", 0.4026, 0.2647, 0.8109], ["La", 0.8829, 0.9267, 0.2963], ["O", 0.7646, 0.6277, 0.9555], ["La", 0.0727, 0.1582, 0.0834], ["O", 0.045, 0.3383, 0.1951], ["Nb", 0.4401, 0.1103, 0.0607], ["O", 0.291, 0.2259, 0.5151], ["O", 0.062, 0.555, 0.2889], ["O", 0.0869, 0.0612, 0.8949], ["O", 0.5321, 0.3921, 0.1927], ["O", 0.4172, 0.5095, 0.3795]]}, "structure_after_r2scan": {"lattice_angstrom": [[11.277, 0.319, 0.073], [0.319, 11.797, 0.567], [0.073, 0.567, 11.841]], "sites_fractional": [["Nb", 0.1567, 0.4386, 0.2226], ["La", 0.4128, 0.3045, 0.357], ["O", 0.8687, 0.6387, 0.1477], ["La", 0.7029, 0.0134, 0.9942], ["O", 0.3179, 0.4076, 0.1758], ["O", 0.7491, 0.9941, 0.8022], ["O", 0.7287, 0.0761, 0.3436], ["Nb", 0.447, 0.6252, 0.4592], ["O", 0.8194, 0.5617, 0.4711], ["O", 0.4645, 0.2088, 0.6781], ["O", 0.6113, 0.2841, 0.4189], ["O", 0.5835, 0.7066, 0.3911], ["Nb", 0.717, 0.7254, 0.0581], ["O", 0.2215, 0.1923, 0.33], ["O", 0.2002, 0.3939, 0.3762], ["O", 0.7859, 0.316, 0.2176], ["O", 0.8575, 0.0785, 0.0868], ["O", 0.4915, 0.1, 0.4794], ["O", 0.9051, 0.1621, 0.7529], ["O", 0.684, 0.0081, 0.5956], ["La", 0.9579, 0.4684, 0.6172], ["O", 0.2204, 0.705, 0.2102], ["Nb", 0.3736, 0.0923, 0.5882], ["O", 0.5065, 0.6781, 0.7832], ["Nb", 0.1836, 0.7768, 0.3478], ["O", 0.1406, 0.5583, 0.0833], ["Nb", 0.6676, 0.1395, 0.4652], ["O", 0.4642, 0.1202, 0.9014], ["O", 0.2016, 0.6497, 0.8211], ["O", 0.0421, 0.2962, 0.8786], ["La", 0.2795, 0.9954, 0.8808], ["Nb", 0.172, 0.0462, 0.3355], ["Nb", 0.762, 0.4746, 0.8851], ["Nb", 0.1229, 0.9562, 0.5878], ["O", 0.5992, 0.4365, 0.992], ["O", 0.5781, 0.5666, 0.5657], ["O", 0.2671, 0.0974, 0.0536], ["Nb", 0.1646, 0.6414, 0.6489], ["O", 0.1864, 0.8231, 0.6498], ["O", 0.7035, 0.7507, 0.6217], ["O", 0.2551, 0.2155, 0.8042], ["Nb", 0.7243, 0.7003, 0.4809], ["Nb", 0.8262, 0.0558, 0.6695], ["Nb", 0.6809, 0.3101, 0.1041], ["O", 0.9807, 0.3617, 0.4389], ["O", 0.5885, 0.6822, 0.1402], ["O", 0.0234, 0.7942, 0.2569], ["Nb", 0.1208, 0.2655, 0.472], ["O", 0.006, 0.6582, 0.6466], ["O", 0.7982, 0.1814, 0.5536], ["O", 0.1629, 0.6763, 0.4728], ["O", 0.8046, 0.8075, 0.4005], ["O", 0.8937, 0.4768, 0.8], ["Nb", 0.4389, 0.4304, 0.0554], ["Nb", 0.2217, 0.6723, 0.969], ["O", 0.7744, 0.8542, 0.1217], ["O", 0.3578, 0.7519, 0.3755], ["O", 0.097, 0.9056, 0.4271], ["O", 0.3642, 0.6161, 0.6064], ["O", 0.6539, 0.4744, 0.7666], ["O", 0.3975, 0.3009, 0.9909], ["La", 0.4139, 0.7997, 0.1716], ["O", 0.4156, 0.98, 0.7097], ["Nb", 0.067, 0.192, 0.7814], ["Nb", 0.0275, 0.6806, 0.1547], ["O", 0.6125, 0.1782, 0.0718], ["O", 0.2746, 0.0057, 0.4977], ["O", 0.2589, 0.9254, 0.2695], ["O", 0.3658, 0.5734, 0.0083], ["O", 0.068, 0.1153, 0.4682], ["O", 0.1781, 0.0558, 0.6911], ["O", 0.1627, 0.49, 0.6451], ["O", 0.3051, 0.8042, 0.9817], ["O", 0.6484, 0.8233, 0.9406], ["O", 0.0771, 0.2798, 0.6278], ["Nb", 0.5031, 0.5517, 0.7132], ["La", 0.8581, 0.4623, 0.3091], ["La", 0.603, 0.8634, 0.7396], ["O", 0.9558, 0.9594, 0.6309], ["O", 0.0458, 0.0659, 0.2374], ["O", 0.4912, 0.9712, 0.0946], ["O", 0.0698, 0.7525, 0.0107], ["O", 0.4278, 0.1681, 0.2214], ["O", 0.4214, 0.4234, 0.7858], ["O", 0.8014, 0.3373, 0.9848], ["Nb", 0.4058, 0.2579, 0.8107], ["La", 0.8704, 0.9539, 0.2645], ["O", 0.7641, 0.6095, 0.9541], ["La", 0.0177, 0.1821, 0.0593], ["O", 0.0532, 0.3405, 0.1824], ["Nb", 0.4239, 0.1237, 0.0817], ["O", 0.2856, 0.2327, 0.5342], ["O", 0.043, 0.5521, 0.2778], ["O", 0.086, 0.0703, 0.8998], ["O", 0.5432, 0.3787, 0.1842], ["O", 0.4244, 0.5079, 0.3821]]}, "run_times": ["r²SCAN and HSE06 on the channel's crystal in our DFT code (8 atoms): 41 s on 16 vCPUs (AMD EPYC).", "melt and quench of the insulator on the channel with PET-MAD, 10 runs (228 atoms): 443 to 1,061 s each on 16 vCPUs (AMD EPYC, Intel Xeon).", "r²SCAN relaxation of the stack in our DFT code, 10 runs (228 atoms): 332 to 730 s each on 16 vCPUs (Intel Xeon).", "melt, quench and vibrations of the glass with PET-MAD, on its energy's gradient, 6 runs (96 atoms): 3,297 to 3,760 s each on 4 vCPUs (AMD EPYC).", "r²SCAN relaxation of the glass in our DFT code, 6 runs (96 atoms): 187 to 594 s each on 16 vCPUs (AMD EPYC).", "levels of the glass in our DFT code, once with HSE06 and twice with dielectric-dependent PBE0, 6 runs (96 atoms): 246 to 633 s each on 16 vCPUs (AMD EPYC, Intel Xeon)."]}